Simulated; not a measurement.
{"formula": "CuSnIrS4", "space_group": "Imma", "property": "spin–orbit splittings at the band edges", "method": {"name": "r²SCAN with spin–orbit coupling", "program": "dft", "known_error": "In our tests on 11 semiconductors with no atom heavier than tellurium, r²SCAN's split-off energies were typically 5% under the measured ones (in Carrier and Wei, arXiv:cond-mat/0403409), while its gaps are usually too narrow, and its spin splittings have had only one test against measurement (Sakano et al., arXiv:1205.3005)."}, "notes": ["The bands, and so the gap, were made self-consistent with spin–orbit coupling, with no atom moved.", "The crystal has an inversion, which with time reversal keeps every level twofold, so no band's spins are split.", "Coordinates of k are in the reciprocal axes of the conventional cell.", "The remaining notes are on the crystal's structure and ground state.", "r²SCAN puts Cu's and Ag's filled d levels too high, so such a compound's gap is typically 0.6 to 1.1 eV too narrow, and can close."], "structure": {"cell": {"a": 7.199, "b": 7.225, "c": 10.12}, "sites": [["Cu", "4e", 0, 0.25, 0.6223], ["Sn", "4c", 0.25, 0.25, 0.25], ["Ir", "4a", 0, 0, 0], ["S", "8h", 0, 0.0011, 0.7647], ["S", "8i", 0.2207, 0.25, 0.0003]], "relaxed_in": "r²SCAN", "starting_structure": "a calculated one from the Alexandria database"}, "values": {"r²SCAN_gap_without_the_coupling_eV": 0.92, "r²SCAN_gap_with_the_coupling_eV": 0.94, "valence_top_at": "near k = (0, 0, 0.25)", "conduction_bottom_at": "Γ", "valence_spin_splitting_meV": 0, "valence_spin_splitting_coefficient_α_eV_Å": 0, "conduction_spin_splitting_meV": 0, "conduction_spin_splitting_coefficient_α_eV_Å": 0}, "ground_state": {"method": "r²SCAN", "program": "dft", "energy_above_hull_meV_per_atom": 0, "magnetic_order": "none"}, "notes_on_the_results": {"notes": ["Without the coupling, neither edge is a threefold level that lies clear of the other bands, so no split-off energy is given."]}, "run_times": {"this_property": ["r²SCAN+SOC single point with band energies (14 atoms, 4×4×4 k-mesh, with a search for the band edges over many further k-points): 19 s on 16 vCPUs (AMD EPYC)."]}}